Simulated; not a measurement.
{"formula": "FeIrAs6", "space_group": "C2/m", "property": "Bader charges", "method": {"name": "r²SCAN, with Bader's analysis of the density", "program": "our DFT code", "known_error": "In our tests on over 100 crystals, our DFT code's and VASP's mean charges of an element differed by 0.01 e in the median, and by about 0.3 e at most, in perchlorates, where our DFT code's match a calculation with all the electrons."}, "notes": ["Sites are numbered by element in the order of the structure's list, and are given only where an element's atoms differ by 0.05 e or more.", "A Bader charge is not an oxidation state: in a salt it's usually smaller, and in an alloy it also counts how the atoms share the space.", "Our own script averages the atoms' charges, and gives any maximum of the density on a bond between two like atoms of a non-metal or metalloid to those atoms.", "Electrons between the atoms, as in an electride, count as an atom's unless the density has a maximum there.", "The values leave out spin–orbit coupling.", "The remaining notes are on the crystal's structure and ground state.", "r²SCAN puts the magnetic metals Cr, Fe and Co too low in energy beside many of their compounds, so one that has been made can seem unstable, most of all where that element is among its competing phases.", "r²SCAN can give a metal moments that are too large, or that the real one lacks, and can choose the wrong order."], "caution": "The crystal's structure or ground state is in some doubt; see the notes after the results.", "values": {"mean_charges_e": {"Fe": 0.41, "Ir": -0.28, "As": -0.02}, "charges_of_unlike_sites_e": {"As1": 0.11, "As2": -0.15, "As3": -0.02, "As4": -0.02}, "mean_basin_volumes_Å3": {"Fe": 11.5, "Ir": 19.2, "As": 19.6}}, "structure": {"cell": {"a": 11.902, "b": 8.419, "c": 8.417, "beta": 135.02}, "sites": [["Fe", "4e", 0.25, 0.25, 0], ["Ir", "4f", 0.25, 0.25, 0.5], ["As", "4i", 0.1428, 0, 0.2955], ["As", "4i", 0.1517, 0, 0.9983], ["As", "8j", 0.0056, 0.3468, 0.6531], ["As", "8j", 0.1534, 0.3528, 0.1479]], "relaxed_in": "r²SCAN", "starting_structure": "a guess, made by putting other elements into another crystal's structure, and relaxing or resizing it with learned potentials"}, "ground_state": {"method": "r²SCAN", "program": "our DFT code", "energy_above_hull_meV_per_atom": 14, "magnetic_order": "antiferromagnetic"}, "notes_on_the_results": {"notes": ["The remaining notes are on the crystal's structure and ground state.", "The ground state's bands, in r²SCAN, touch or overlap only slightly, and that functional can close a real gap."]}, "run_times": {"this_property": ["Our DFT code, r²SCAN single point with Bader charges (32 atoms, 144 k-points, spin-polarised): 9.5 min on 16 vCPUs (Intel Xeon)."]}}